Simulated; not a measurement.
{"formula": "Zr6SbN", "space_group": "R-3", "property": "plasma frequency and Fermi velocity", "method": {"name": "r²SCAN", "program": "The DFT code and BoltzTraP2 26.3.1", "known_error": "In our tests on 28 metals, its plasma frequencies missed the measured ones by 13% in the median and were mostly too high, most of all in the magnets Fe and FeSn, at 1.7 and 2.6 times the measured."}, "notes": ["BoltzTraP2 interpolated the bands from 742 irreducible k-points. The sums over the Fermi surface are at 300 K, without spin–orbit coupling. The plasma frequency is Drude's, unscreened. All electrons are taken to have one mean free path λ, which isn't calculated. Correlations that make electrons heavier are left out."], "values": {"plasma_frequency_eV": 2.01, "rms_fermi_velocity_1e5_m_per_s": 2.1, "resistivity_times_mean_free_path_1e-16_ohm_m2": 27.2, "lowest_plasma_frequency_eV": 1.84, "highest_plasma_frequency_eV": 2.31, "resistivity_times_mean_free_path_along_best_axis_1e-16_ohm_m2": 21.3, "resistivity_times_mean_free_path_along_worst_axis_1e-16_ohm_m2": 31.6}, "structure": {"cell": {"a": 8.611, "c": 7.642}, "sites": [["Zr", "18f", 0.0808, 0.5016, 0.3214], ["Sb", "3a", 0, 0, 0], ["N", "3b", 0, 0, 0.5]], "relaxed_in": "r²SCAN", "starting_structure": "a calculated one from the Alexandria database"}, "ground_state": {"method": "r²SCAN", "program": "dft", "energy_above_hull_meV_per_atom": 92, "magnetic_order": "none"}, "notes_on_the_results": {"notes": ["The plasma frequency is 1.84 eV in the ab plane and 2.31 along c, with a root mean square of 2.01. On their own k-mesh, these sums have 0.72 states per eV and atom at the Fermi level.", "The resistivity times λ is 31.6 × 10⁻¹⁶ Ω m² in the ab plane and 21.3 along c, with a harmonic mean of 27.2."]}, "run_times": {"this_property": ["r²SCAN single point with band energies, 5 runs (8 atoms, 7×7×7 k-mesh): from 6 s (bands at 96 k-points) to 14 s (bands at 742 k-points) on 16 vCPUs (AMD EPYC), summing to 48 s.", "BoltzTraP2, band interpolation and Boltzmann transport, 3 runs (8 atoms, 6 bands): from 4 s (96 irreducible k-points) to 5 s (742 irreducible k-points) on 4 vCPUs (AMD EPYC), summing to 13 s.", "Together these used 14 vCPU-minutes."]}}